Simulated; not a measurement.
{"formula": "Li4SeO5", "space_group": "C2/c", "property": "point defect", "of": {"defect": "Ca on Li's site", "site": ["Li", "8f", 0.1063, 0.1717, 0.4432]}, "method": {"name": "r²SCAN supercell at one k-point, searched from several starting structures in PBEsol, relaxed in VASP, given its energies by single points in our DFT code, corrected for its size, and set against HSE06's band edges", "program": "VASP 6.6.1 for the supercells' structures, with our DFT code for their energies, our DFT code for the band edges and the permittivity, and pydefect 0.10.1 for the correction", "known_error": "Twenty donors' levels were 0.15 eV from measured ones on average, but the seven deeper than 0.1 eV were 0.4 off and the worst 1.4; formation energies were 0.5 eV off for Schottky and Frenkel pairs, nearly all in halides, and a like calculation of neutral oxygen vacancies was 0.8 eV off. All those tests but the oxygen vacancies' had VASP's energies for the supercells, and not our DFT code's. The cells weren't relaxed again in our DFT code, which would usually change the energies only slightly."}, "notes": ["Charges from +1 to −1 were calculated, in a supercell of 80 atoms whose images lie 9.7 Å apart. There, at one mean-value k-point, away from Γ, VASP relaxed twelve defect structures with PBEsol, and then, with r²SCAN, the best at each charge that the defect held. A relaxation stops, often at its first step in the second functional, once it is predicted to gain under 4 meV more in the first or 8 meV in the second, and that gain is counted. One that runs out of steps may have up to 50 meV left. The size correction (after Kumagai and Oba) uses a static permittivity of 5.8 to 12.8 by axis. Of two sites it is on the one that is lowest at a charge of +1, by 0.42 eV in PBEsol. Its other charges were started only there, and on another site its levels may differ.", "This Ca has its usual valence at a charge of +1, so at −1 the last electrons may be trapped on the host's atoms beside it. Only the nearest neighbours are listed, so longer bonds may be left out. HSE06 often makes so wide a gap too narrow, by a few tenths of an eV or, in the widest, by over 2 eV, so levels may lie further from one edge or both than is given, and one just inside the true gap may be missed. The edges' error also passes into the formation energies of charged states, and of those with a shallow or localised carrier.", "The remaining notes are on the crystal's structure and ground state.", "The gap in r²SCAN is typically 20 to 30% too narrow, by our tests."], "caution": "Some of these results are doubtful; see the notes after them.", "values": {"host_band_gap_eV": 4.81, "stable_charges": [1], "further_charges_may_be_stable": true, "transition_levels": [], "formation_energy_with_fermi_level_at_valence_band_top_eV": {"+1": -0.78}, "formation_energy_with_fermi_level_in_mid_gap_eV": 1.62, "growth_for_these_energies": {"favours_the_defect": "most", "chemical_potentials_from_elements_at_0_K_eV": {"Ca": -5.25, "Li": -2.38}, "in_equilibrium_with": ["solid CaO from the Materials Project", "solid Li₂SeO₃ (structure by analogy)"]}}, "structure": {"cell": {"a": 8.692, "b": 5.725, "c": 7.797, "beta": 98.22}, "sites": [["Li", "8f", 0.1063, 0.1717, 0.4432], ["Li", "8f", 0.1984, 0.3354, 0.1464], ["Se", "4e", 0, 0.6714, 0.25], ["O", "4e", 0, 0.3711, 0.25], ["O", "8f", 0.0889, 0.1785, 0.9265], ["O", "8f", 0.178, 0.3288, 0.6596]], "relaxed_in": "r²SCAN", "starting_structure": "a calculated one from the Materials Project"}, "ground_state": {"method": "r²SCAN", "program": "our DFT code", "energy_above_hull_meV_per_atom": 0, "magnetic_order": "none"}, "notes_on_the_results": {"notes": ["Aligned by the mean electrostatic potential, HSE06's valence-band top lies 0.88 eV below r²SCAN's, and its conduction-band bottom 0.49 eV above r²SCAN's, whose gap is 3.44 eV with the supercell's settings. Unless it is said below, a deep level stays put while those edges move, so its depth changes by that edge's shift.", "The formation energies and levels are from single points in our DFT code with r²SCAN, at the same k-point, on the structures that VASP relaxed: the perfect cell's and the defect's at charges of +1, 0 and −1. The elements' energies are our DFT code's too, as the chemical potentials are. The structures, the spins, the orbitals that decide which states count and the relaxation that follows a capture are VASP's. So are r²SCAN's own gap and band edges above.", "At a charge of +1, it has 5 O at 2.15 to 2.25 Å, where Li had 5 O at 1.93 to 2.14 Å. At a charge of −1, it has 5 O at 2.11 to 2.27 Å, where Li had 5 O at 1.93 to 2.14 Å, and one O atom has moved 0.7 Å off its site.", "The following capture's numbers are only for information, and aren't settled, since the energy of one of its two charges isn't. At a charge of −1 the defect can capture a hole from the valence-band top, which frees 3.59 eV. The atoms then move, by 2.7 amu^½ Å in mass-weighted distance, and give 1.09 eV to phonons, so the emission peaks at 2.49 eV. Of that relaxation, 0.43 eV is the correction for the cell's size, mostly for the ions' polarisation beyond it. The motion and its forces are only those within the cell. By the forces that set off that motion, the phonons' mean energy is 64 meV, and so the Huang–Rhys factor is 17. That makes the band 0.62 eV wide at half its height in the cold, and 0.68 eV at 300 K. The two states' parabolas cross 1.4 eV up, which is the classical barrier to capture without light. Any error in HSE06's gap passes into these energies. This capture is at the level (0/−1), 3.59 eV above the valence-band top and 1.22 eV below the conduction-band bottom. That isn't among the levels above, since the state at a charge of 0 misses being stable by 0.05 eV where it comes nearest. In that state, with one unpaired electron and 79% of the atoms' spin on three O and one Se, it has 5 O at 2.16 to 2.22 Å, where Li had 5 O at 1.93 to 2.14 Å.", "At a charge of −1, but for the move of the conduction-band bottom to HSE06's, electrons are bound hardly more deeply than in the perfect crystal, if at all, and may lie on the host. So that charge isn't counted. Whether a charge more negative than +1 is stable isn't known, since that turns on an energy that this method can't give.", "These numbers aren't settled, and are only for information. With the Fermi level at the valence-band top, the formation energy came out at 2.92 eV at a charge of 0 and 6.50 eV at −1. Counted from the valence-band top, the runs put the level (+1/−1) at 3.64 eV.", "O₂ is taken as no richer than at 1000 K and 1 bar, and all else is at 0 K. With the Fermi level less than 0.78 eV above the valence-band top its energy is below zero, so it would form until it had pushed the Fermi level back.", "The remaining notes are on the crystal's structure and ground state.", "Learned potentials relaxed some other structures of this formula and put them higher, and DFT didn't calculate them, so one may still be lower."]}, "run_times": {"this_property": ["Our DFT code, r²SCAN single point (20 atoms, 48 k-points): 14 s on 4 vCPUs (Intel Xeon Platinum 8175M).", "Our DFT code, HSE06 single point with band energies (20 atoms, 30 k-points, bands at 2 k-points): 23 s on 16 vCPUs (AMD EPYC).", "Our DFT code, r²SCAN single point with band energies (20 atoms, 108 k-points, bands at 4 k-points): 7 s on 4 vCPUs (AMD EPYC).", "Our DFT code, r²SCAN DFPT Γ-point phonons, permittivity and Born charges with their ground state (20 atoms, 48 k-points, further k-points of its own for the field's response): 25 s on 16 vCPUs (AMD EPYC).", "pydefect, finite-size charge corrections, 12 runs: 2 to 3 s each on 4 vCPUs (AMD EPYC), summing to 31 s.", "Our DFT code, r²SCAN single point, 4 runs (80 atoms, 1 k-point): from 19 s to 49 s (spin-polarised) on 4 vCPUs (Intel Xeon), summing to 2.0 min.", "Its runs, timed or not, include those on the perfect crystal, and any on an element, but not those behind its hull of competing phases."]}}